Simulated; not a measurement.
{"material": "Fd-3m LuRh₂(111) on P-3m1 TiSe₂(0001)", "family": "joints between two conductors", "design": {"substrate": "TiSe2", "film": "LuRh2", "fit": 1}, "method": "One abrupt interface between two stoichiometric slabs in vacuum, at 0 K, with the film strained to the substrate. Indices are on the axes of each space group's standard setting. Each crystal was relaxed beforehand in r²SCAN+rVV10 in VASP. The learned potential PET-MAD ranked its faces and endings, and with D3 chose the arrangement, and but for magnetic metals and some other magnets set the film's thinning and inner displacements and each slab's far face, which DFT holds as they are. r²SCAN+rVV10 in our DFT code (PAW, 480 eV, dipole correction) relaxed up to 6 Å on each side of the interface, and the same atoms of each slab alone, for up to three pairs of endings. The values are those of the pair with the highest work of separation less the cost of its two cuts, which is the potential's less what the bare slabs gain in DFT.", "check_against_measurements": {"summary": "The works were compared with published values for 30 pairs. The 6 pairs of solid elements, whose values rest on estimated surface energies, were 0.27 J/m² off (root mean square), but the 24 of a metal on a carbide, nitride or boride, mostly measured as liquid drops and then raised by 28% (the median by which the solid metals' calculated surface energies exceed their liquids' measured surface tensions), were 1.3 J/m² too high on average, and their differences hardly beat predicting none (1.15 against 1.26 J/m²). The work functions of 41 faces, nearly all of elements, were 0.31 eV off, and 0.11 eV too low on average. Works between other compounds, and the distance, are unchecked. About a fifth of the library was added after this comparison: most of its magnets, ordered alloys and semimetals, every crystal of over 24 atoms, and those with Pr, Nd or a noble gas.", "properties": {"work of separation": {"bar": "missed, with an error in a change of 1.18 J/m², against a bar of 0.45 and 1.44 for predicting no change", "least_change_taken_as_resolved": "1.45 J/m²"}, "contact potential": {"bar": "missed, with an error in a change of 0.41 eV, against a bar of 0.30 and 0.82 for predicting no change", "least_change_taken_as_resolved": "0.45 eV"}}}, "known_limit": "Where our DFT code holds a lanthanide's 4f shell in the core, it uses pslibrary's PAW files with an added f projector. That projector was set by agreement with VASP, so a repeat in VASP isn't wholly independent.", "warnings": ["The 4f electrons of Lu are held in the core, as for a trivalent atom, by pslibrary's PAW files with an added f projector that was set by agreement with VASP.", "Nothing tests how far the two crystals would react in time, or whether this interface could be grown. Other faces, endings or oxygen contents can give very different values."], "caution": "Some of these results are doubtful; see the notes after them.", "substrate": {"formula": "TiSe2", "space_group": "P-3m1", "lattice_lengths_A": [3.546, 3.546, 6.074], "face": "(0001)", "cells_in_the_ending": 1, "outer_planes_before_relaxing": "Se, Ti at 1.5 Å", "on_the_relaxed_bare_face": "each element's outermost atom lies at a depth of 0.0 Å for Se and 1.5 Å for Ti", "bare_work_function_eV": 5.5}, "film": {"formula": "LuRh2", "space_group": "Fd-3m", "lattice_lengths_A": [7.389, 7.389, 7.389], "face": "(111)", "cells_in_the_ending": 1, "outer_planes_before_relaxing": "Lu, Rh at 0.5 Å, Lu at 1.1 Å, Rh₃ at 2.7 Å", "on_the_relaxed_bare_face": "each element's outermost atom lies at a depth of 0.0 Å for Lu and 0.3 Å for Rh", "note": "The lattice lengths are the unstrained crystal's, and the bare levels the strained film's.", "bare_work_function_eV": 3.85}, "fit": "4 cells of LuRh₂(111) on 9 of TiSe₂(0001), with [01-1] along [11-20], in 98.0 Å² and 126 atoms; the film is strained by +1.8% and +1.8% in the plane and −1.2% along its normal", "values": {"work_of_separation_J_per_m2": 2.16, "shortest_distance_across_A": 2.4, "contact_potential_eV": -1.65}, "standard_errors": {}, "definitions": {"work_of_separation_J_per_m2": "The energy to part the interface into two relaxed slabs, with the film still strained.", "shortest_distance_across_A": "The shortest distance between an atom of the substrate and one of the film.", "contact_potential_eV": "The film's work function less the substrate's, on the bare faces that join."}, "search": ["the learned potential PET-MAD, with D3's dispersion, relaxed 48 placings of 3 pairs of endings, and has a work of separation of 2.23 J/m² for this one", "TiSe₂ ends, before relaxing and in one cell of its face, in Se, Ti at 1.5 Å", "LuRh₂ ends, before relaxing and in one cell of its face, in Lu, Rh at 0.5 Å, Lu at 1.1 Å, Rh₃ at 2.7 Å"], "other_endings": ["in the same DFT with LuRh₂ ending in Lu, Rh₃ at 1.6 Å, which ranks 0.62 J/m² behind: contact potential −2.89 eV and work of separation 1.69 J/m², with a bare work function of 2.61 eV for LuRh₂ and Lu–Se nearest across (its joined cell's furthest atom, of Lu, moved 0.62 Å)", "in the same DFT with LuRh₂ ending in Rh₃, Lu at 1.6 Å, Rh at 2.1 Å, Lu at 2.7 Å, which ranks 0.66 J/m² behind: contact potential −0.29 eV and work of separation 1.50 J/m², with a bare work function of 5.22 eV for LuRh₂ and Rh–Se nearest across (its joined cell's furthest atom, of Lu, moved 0.39 Å)"], "bonding": "shortest distance across 2.40 Å (Rh–Se, the film's atom first); contacts within 1.17 times their covalent radii and 0.7 Å of both atoms' shortest: Rh–Se 6.1 per nm² at 2.40–2.75 Å, Lu–Se 15.3 per nm² at 2.62–3.11 Å, Rh–Ti 1.0 per nm² at 3.33 Å, Lu–Ti 1.0 per nm² at 3.52 Å", "structure": {"cell_A": [[10.638, 0.0, 0.0], [-5.319, 9.213, 0.0], [0.0, 0.0, 35.84]], "symbols": "Se Ti Se Se Ti Se Se Ti Se Se Ti Se Se Ti Se Se Ti Se Se Ti Se Se Ti Se Se Ti Se Se Ti Se Se Ti Se Se Ti Se Se Ti Se Se Ti Se Se Ti Se Se Ti Se Se Ti Se Se Ti Se Rh Rh Rh Lu Rh Lu Rh Rh Rh Lu Rh Lu Rh Rh Rh Lu Rh Lu Rh Rh Rh Lu Rh Lu Rh Rh Rh Lu Rh Lu Rh Rh Rh Lu Rh Lu Rh Rh Rh Lu Rh Lu Rh Rh Rh Lu Rh Lu Rh Rh Rh Lu Rh Lu Rh Rh Rh Lu Rh Lu Rh Rh Rh Lu Rh Lu Rh Rh Rh Lu Rh Lu", "substrate_atoms": 54, "positions_from_the_learned_potential_A": [[1.77, 1.02, 7.05], [5.31, 9.2, 8.57], [-0.0, 2.05, 10.09], [1.86, 0.97, 13.15], [-5.3, 9.18, 14.51], [-0.16, 2.14, 15.89], [-0.0, 4.09, 7.05], [8.86, 3.06, 8.57], [-1.78, 5.12, 10.09], [0.11, 4.15, 12.94], [8.87, 3.06, 14.16], [-1.77, 4.93, 15.87], [-1.78, 7.17, 7.05], [7.08, 6.13, 8.57], [-3.55, 8.19, 10.09], [-1.77, 7.26, 13.14], [-3.56, 6.18, 14.5], [-3.61, 8.14, 16.42], [5.32, 1.02, 7.05], [-1.78, 9.2, 8.57], [3.54, 2.05, 10.09], [5.24, 0.97, 13.14], [-1.77, 9.21, 14.79], [3.55, 2.11, 16.42], [3.54, 4.09, 7.05], [1.76, 3.06, 8.57], [1.77, 5.12, 10.09], [3.55, 4.1, 13.03], [1.81, 3.06, 14.5], [1.72, 5.09, 16.08], [1.77, 7.17, 7.05], [-0.01, 6.13, 8.57], [-0.0, 8.19, 10.09], [1.79, 7.16, 13.03], [0.02, 6.19, 14.5], [0.07, 8.14, 16.41], [8.86, 1.02, 7.05], [1.76, 9.2, 8.57], [7.09, 2.05, 10.09], [8.87, 0.9, 12.94], [1.74, 9.17, 14.51], [7.26, 2.14, 15.89], [7.09, 4.09, 7.05], [5.31, 3.06, 8.57], [5.32, 5.12, 10.09], [6.99, 4.15, 12.93], [5.28, 3.06, 14.5], [5.37, 5.09, 16.08], [5.32, 7.17, 7.05], [3.54, 6.13, 8.57], [3.54, 8.19, 10.09], [5.31, 7.16, 13.03], [3.55, 6.14, 14.56], [3.55, 8.23, 16.08], [8.87, 1.49, 28.79], [7.52, 3.83, 28.79], [-0.42, 3.83, 28.79], [-1.77, 6.12, 27.64], [8.87, 3.05, 26.78], [6.21, 4.59, 26.37], [-1.77, 4.6, 24.73], [-3.09, 6.89, 24.72], [7.53, 2.28, 24.72], [6.21, 4.59, 23.13], [-1.77, 6.14, 22.56], [8.87, 3.05, 22.12], [-1.78, 7.69, 20.48], [-0.44, 5.32, 20.45], [7.55, 5.31, 20.43], [8.88, 3.03, 18.89], [6.08, 4.66, 18.35], [-1.77, 6.3, 18.09], [0.89, 6.1, 28.79], [-0.46, 8.44, 28.79], [2.24, 8.44, 28.79], [6.21, 1.51, 27.64], [0.89, 7.66, 26.78], [-1.77, 9.19, 26.37], [0.89, 9.21, 24.73], [4.89, 2.28, 24.72], [-0.45, 6.88, 24.72], [-1.77, 9.19, 23.13], [6.19, 1.51, 22.56], [0.88, 7.66, 22.25], [6.24, 3.05, 20.43], [7.56, 0.76, 20.44], [4.85, 0.72, 20.48], [0.94, 7.62, 19.19], [-1.76, 9.18, 18.01], [6.05, 1.4, 18.08], [3.55, 1.49, 28.79], [2.2, 3.83, 28.79], [4.9, 3.83, 28.79], [3.55, 6.12, 27.64], [3.55, 3.05, 26.78], [0.89, 4.59, 26.37], [3.55, 4.6, 24.73], [2.23, 6.89, 24.72], [2.21, 2.28, 24.72], [0.89, 4.59, 23.13], [3.56, 6.12, 22.62], [3.55, 3.04, 22.25], [3.56, 7.68, 20.58], [4.9, 5.34, 20.57], [2.21, 5.34, 20.57], [3.55, 3.1, 19.18], [1.01, 4.67, 18.35], [3.54, 6.12, 18.01], [6.21, 6.1, 28.79], [4.86, 8.44, 28.79], [-3.08, 8.44, 28.79], [0.89, 1.51, 27.64], [6.21, 7.66, 26.78], [3.55, 9.19, 26.37], [-4.43, 9.21, 24.73], [-0.43, 2.28, 24.72], [4.87, 6.88, 24.72], [3.55, 9.19, 23.13], [0.91, 1.51, 22.56], [-4.41, 7.66, 22.25], [0.86, 3.06, 20.42], [2.25, 0.73, 20.48], [10.18, 0.77, 20.43], [6.15, 7.61, 19.18], [3.55, 9.04, 18.35], [1.06, 1.4, 18.07]], "relaxed_positions_A": [[1.77, 1.02, 7.05], [5.31, 9.2, 8.57], [-0.0, 2.05, 10.09], [1.84, 0.97, 13.22], [-5.23, 9.14, 14.64], [-0.16, 2.13, 15.98], [-0.0, 4.09, 7.05], [8.86, 3.06, 8.57], [-1.78, 5.12, 10.09], [0.1, 4.08, 12.98], [8.85, 3.06, 14.28], [-1.77, 4.92, 15.98], [-1.78, 7.17, 7.05], [7.08, 6.13, 8.57], [-3.55, 8.19, 10.09], [-1.75, 7.26, 13.28], [-3.57, 6.18, 14.6], [-3.64, 8.13, 16.51], [5.32, 1.02, 7.05], [-1.78, 9.2, 8.57], [3.54, 2.05, 10.09], [5.23, 0.94, 13.28], [-1.86, 9.25, 14.92], [3.53, 2.14, 16.51], [3.54, 4.09, 7.05], [1.76, 3.06, 8.57], [1.77, 5.12, 10.09], [3.55, 4.09, 13.11], [1.87, 3.01, 14.64], [1.71, 5.1, 16.15], [1.77, 7.17, 7.05], [-0.01, 6.13, 8.57], [-0.0, 8.19, 10.09], [1.78, 7.15, 13.11], [0.02, 6.01, 14.5], [0.02, 8.16, 16.61], [8.86, 1.02, 7.05], [1.76, 9.2, 8.57], [7.09, 2.05, 10.09], [8.92, 0.92, 12.98], [1.89, 9.24, 14.5], [7.26, 2.12, 15.99], [7.09, 4.09, 7.05], [5.31, 3.06, 8.57], [5.32, 5.12, 10.09], [6.98, 4.14, 13.03], [5.26, 3.05, 14.6], [5.36, 5.08, 16.17], [5.32, 7.17, 7.05], [3.54, 6.13, 8.57], [3.54, 8.19, 10.09], [5.32, 7.14, 13.11], [3.56, 6.12, 14.62], [3.52, 8.23, 16.15], [8.86, 1.5, 28.88], [7.51, 3.84, 28.88], [-0.43, 3.84, 28.89], [-1.78, 6.13, 27.74], [8.86, 3.06, 26.87], [6.2, 4.59, 26.46], [-1.78, 4.61, 24.82], [-3.1, 6.9, 24.82], [7.52, 2.28, 24.82], [6.2, 4.59, 23.22], [-1.78, 6.14, 22.65], [8.84, 3.07, 22.23], [-1.81, 7.7, 20.59], [-0.46, 5.35, 20.49], [7.51, 5.34, 20.53], [8.83, 3.07, 18.97], [6.0, 4.71, 18.45], [-1.82, 6.37, 18.17], [0.88, 6.11, 28.88], [-0.47, 8.44, 28.88], [2.23, 8.44, 28.89], [6.2, 1.52, 27.74], [0.88, 7.66, 26.87], [-1.78, 9.2, 26.46], [0.88, 9.22, 24.82], [4.88, 2.29, 24.82], [-0.46, 6.89, 24.82], [-1.78, 9.2, 23.22], [6.19, 1.52, 22.64], [0.86, 7.68, 22.37], [6.2, 3.08, 20.53], [7.53, 0.77, 20.49], [4.82, 0.76, 20.59], [0.92, 7.64, 19.27], [-1.83, 9.22, 18.25], [5.97, 1.43, 18.17], [3.54, 1.5, 28.88], [2.19, 3.84, 28.88], [4.89, 3.84, 28.89], [3.54, 6.13, 27.74], [3.54, 3.06, 26.87], [0.88, 4.59, 26.46], [3.54, 4.61, 24.82], [2.22, 6.9, 24.82], [2.2, 2.28, 24.82], [0.88, 4.59, 23.22], [3.53, 6.13, 22.74], [3.54, 3.05, 22.38], [3.53, 7.69, 20.73], [4.86, 5.36, 20.7], [2.18, 5.36, 20.73], [3.51, 3.13, 19.29], [1.12, 4.68, 18.44], [3.54, 6.13, 18.14], [6.2, 6.11, 28.88], [4.85, 8.44, 28.88], [-3.09, 8.44, 28.89], [0.88, 1.52, 27.74], [6.2, 7.66, 26.87], [3.54, 9.2, 26.46], [-4.44, 9.22, 24.82], [-0.44, 2.29, 24.82], [4.86, 6.89, 24.82], [3.54, 9.2, 23.22], [0.88, 1.52, 22.66], [-4.44, 7.67, 22.38], [0.82, 3.09, 20.54], [2.2, 0.76, 20.59], [10.13, 0.78, 20.55], [6.12, 7.64, 19.29], [3.59, 8.95, 18.44], [1.03, 1.43, 18.2]], "largest_force_eV_per_A": 0.077}, "notes_on_the_results": {"warnings": ["TiSe₂ has few states at its Fermi level, which its faces, strain or doping can therefore move, and it's calculated without spin–orbit coupling."]}, "run_times": ["structure search with the learned potential PET-MAD and D3 (126 atoms): 253 s on 16 vCPUs (AMD EPYC).", "r²SCAN+rVV10 relaxation of a slab in our DFT code, 7 runs (72 to 126 atoms): 246 to 4,072 s each on 16 vCPUs (AMD EPYC).", "r²SCAN+rVV10 single point of a slab in our DFT code, 3 runs (126 atoms): 1,193 to 3,323 s each on 60 vCPUs (AMD EPYC, Intel Xeon).", "r²SCAN+rVV10 relaxation of a slab in our DFT code (54 atoms): 54 s on 16 vCPUs (AMD EPYC).", "r²SCAN+rVV10 single point of a slab in our DFT code (54 atoms): 303 s on 16 vCPUs (Intel Xeon).", "r²SCAN+rVV10 single point of a slab in our DFT code, 3 runs (72 atoms): 803 to 1,195 s each on 16 vCPUs (AMD EPYC)."]}